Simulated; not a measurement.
{"formula": "C2H4Cl2Pt", "space_group": "P-1", "property": "band gap", "method": {"name": "HSE06, without phonons or spin–orbit coupling, but for the values that name the coupling", "program": "dft"}, "notes": ["If this gap lies between the filled and the empty d levels of Pt, excitations within that shell can absorb light far below it.", "HSE06's band edges were sought on its k-mesh, at points where the ground state's bands lie at or near their edges, and where its own levels pointed to a narrower gap. So a place that symmetry doesn't fix is usually taken from those bands, and is only rough.", "The change that spin–orbit coupling makes to the gap is from HSE06 made self-consistent with it.", "Coordinates of k are in the reciprocal axes of the conventional cell."], "caution": "The crystal's structure or ground state is in some doubt; see the notes after the results.", "values": {"band_gap_eV": 3.66, "gap_type": "indirect", "valence_top_at": "near k = (0, 0.33, −0.44)", "conduction_bottom_at": "zone-boundary point k = (0.5, 0, 0.5)", "least_direct_gap_eV": 3.7, "least_direct_gap_at": "zone-boundary point k = (0.5, 0, 0)", "band_gap_with_spin_orbit_eV": 3.57, "gap_type_with_spin_orbit": "indirect, but nearly direct", "least_direct_gap_with_spin_orbit_eV": 3.6}, "structure": {"cell": {"a": 6.543, "b": 10.032, "c": 11.933, "alpha": 87.57, "beta": 74.97, "gamma": 72.42}, "sites": [["Pt", "2i", 0.0029, 0.1726, 0.4887], ["Pt", "2i", 0.2607, 0.0486, 0.1592], ["Pt", "2i", 0.3213, 0.6981, 0.1895], ["C", "2i", -0.0138, 0.2326, 0.188], ["C", "2i", 0.0552, 0.1925, 0.0698], ["C", "2i", 0.1946, 0.2821, 0.5414], ["C", "2i", 0.2577, 0.265, 0.4201], ["C", "2i", 0.3949, 0.4751, 0.8763], ["C", "2i", 0.4501, 0.4721, 0.7546], ["H", "2i", 0.0328, 0.8633, 0.9665], ["H", "2i", 0.0339, 0.316, 0.2188], ["H", "2i", 0.0841, 0.3808, 0.583], ["H", "2i", 0.1564, 0.7913, 0.7557], ["H", "2i", 0.1573, 0.2439, 0.0083], ["H", "2i", 0.1953, 0.3508, 0.3674], ["H", "2i", 0.2619, 0.4359, 0.9251], ["H", "2i", 0.2928, 0.2137, 0.5937], ["H", "2i", 0.3618, 0.4303, 0.7067], ["H", "2i", 0.4056, 0.1837, 0.3757], ["H", "2i", 0.4407, 0.5473, 0.9229], ["H", "2i", 0.4604, 0.4595, 0.2929], ["Cl", "2i", 0.0256, 0.9085, 0.1999], ["Cl", "2i", 0.0994, 0.5664, 0.1761], ["Cl", "2i", 0.2537, 0.9543, 0.5038], ["Cl", "2i", 0.2585, 0.6236, 0.5245], ["Cl", "2i", 0.47, 0.1531, 0.7988], ["Cl", "2i", 0.4911, 0.8272, 0.8823]], "relaxed_in": "r²SCAN+rVV10", "starting_structure": "a measured one from the Crystallography Open Database"}, "ground_state": {"method": "r²SCAN+rVV10", "program": "dft", "energy_above_hull_meV_per_atom": 76, "band_gap_eV": 2.46, "band_gap_with_spin_orbit_eV": 2.34, "magnetic_order": "none"}, "notes_on_the_results": {"notes": ["The remaining notes are on the crystal's structure and ground state.", "Its volume ends 5% smaller than in the measured structure from which it began. The calculation leaves out thermal and zero-point expansion.", "The ground state's band edges weren't searched for again with spin–orbit coupling, so its gap with that may be too wide."]}, "run_times": {"this_property": ["HSE06 single point with band energies (54 atoms, 12 k-points, bands at 3 k-points): 4.3 min on 32 vCPUs (AMD EPYC).", "HSE06 single point with band energies (54 atoms, 6 k-points, bands at 4 k-points): 6.5 min on 16 vCPUs (AMD EPYC).", "HSE06+SOC single point with band energies (54 atoms, 6 k-points, bands at 4 k-points): 47 min on 16 vCPUs (AMD EPYC).", "Together these used 17 vCPU-hours."]}}